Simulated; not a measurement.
{"formula": "Cs3Na2SnP3", "space_group": "Cmce", "property": "effective masses", "method": {"name": "r²SCAN+rVV10 without spin–orbit coupling or phonons, as the bare bands' conductivity masses, averaged over each edge's carriers at 300 K", "program": "The DFT code and BoltzTraP2 26.3.1", "known_error": "In our tests against HSE06 with spin–orbit coupling, r²SCAN's mean masses were 8% off for the electrons of 12 semiconductors and 13% off for the holes of nine, which were mostly too light."}, "notes": ["A carrier's mass is the harmonic mean over directions.", "The distance to the next band is the least at one k-point, among the states within 0.1 eV of the edge.", "Coordinates of k are in the reciprocal axes of the conventional cell.", "The remaining notes are on the crystal's structure and ground state.", "The gap in r²SCAN+rVV10 is typically 20 to 30% too narrow, by our tests."], "caution": "Some of these results are doubtful; see the notes after them.", "values": {"electron_mass_mₑ": 0.79, "electron_masses_by_direction_mₑ": {"along a": 0.51, "along b": 0.89, "along c": 1.4}, "electron_density_of_states_mass_mₑ": 0.86, "effective_density_of_conduction_states_at_300_K_per_cm3": 2e+19, "conduction_bottom_at": "Γ", "distance_to_the_next_conduction_band_eV": 0.0, "hole_mass_mₑ": 2.9, "hole_masses_by_direction_mₑ": {"along a": 1.2, "along b": 7.0, "along c": 15}, "hole_density_of_states_mass_mₑ": 5.9, "effective_density_of_valence_states_at_300_K_per_cm3": 3.6e+20, "valence_top_at": "zone-boundary point k = (1, 0, 0)", "distance_to_the_next_valence_band_eV": 0.0}, "structure": {"cell": {"a": 20.296, "b": 6.809, "c": 16.146}, "sites": [["Cs", "8f", 0, 0.2245, 0.1823], ["Cs", "16g", 0.1674, 0.2228, 0.8239], ["Na", "8d", 0.0805, 0, 0], ["Na", "8d", 0.2451, 0, 0], ["Sn", "8d", 0.4121, 0, 0], ["P", "8f", 0, 0.2015, 0.4164], ["P", "16g", 0.1577, 0.2192, 0.5924]], "relaxed_in": "r²SCAN+rVV10", "starting_structure": "a calculated one from the Materials Project"}, "ground_state": {"method": "r²SCAN+rVV10", "program": "dft", "energy_above_hull_meV_per_atom": 0, "magnetic_order": "none"}, "notes_on_the_results": {"notes": ["HSE06 puts the valence top at Γ, so the holes' masses may differ from these."]}, "run_times": {"this_property": ["r²SCAN+rVV10 single point with band energies, 7 runs (36 atoms, 12 k-points): from 8 s (bands at 1 k-point) to 2.3 min (bands at 246 k-points) on 16 vCPUs (AMD EPYC), summing to 9.2 min.", "BoltzTraP2, band interpolation and Boltzmann transport (36 atoms, 16 bands, 473 irreducible k-points): 7 s on 4 vCPUs (AMD EPYC).", "Together these used 2.5 vCPU-hours."]}}